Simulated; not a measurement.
{"formula": "Al2O3", "space_group": "R-3c", "property": "a dopant's or impurity's charge states, levels and formation energy", "of": {"defect": "P on O's site"}, "series": ["Guests on O's site in Al2O3 (R-3c)", "P on O's site in different crystals"], "results": {"r²SCAN": {"method": {"name": "r²SCAN supercell at one k-point, searched from several starting structures in PBEsol, with more supplied afterwards, corrected for its size, and set against HSE06's band edges, with the energies of the states that are stable or nearly so from a larger supercell of 190 atoms", "program": "VASP 6.6.1 for the supercells and the alignment of the band edges, and our DFT code for the host's permittivities, gap in HSE06 and competing phases, with our own scripts for the search, the relaxations and the size correction", "known_error": "As it's run here, 23 levels of single acceptors were 0.20 eV from measured ones on average, or 48% of their mean depth, and mostly too deep. It gave no value for 1 more, which may be the harder ones. The tests of the method as it's run here weren't blind: the calculation, and our rules for which values count, were refined after results on those cases had been seen, though nothing was fitted to them. With earlier builds and no larger supercell, a blind test missed our pass mark on 15 acceptors, whose depths were 0.20 eV from measured ones on average (75% of the mean depth), and mostly too large. Formation energies were checked only for 8 interstitial 3d metals in Si, and were 0.43 eV (16%) from measured ones on average, and mostly too low.", "formation_energies": "They are VASP's, all lowered by 0.10 eV, which is our DFT code's difference from it on single points at a charge of 0, each with its own elements. That is because VASP's PAW files here are lighter. At a charge of +7 the shifted energy still lies about 0.25 eV above our DFT code's."}, "values": {"host_band_gap_in_HSE06_eV": 8.11, "stable_charges": [7, 5, 4, 3, 1, 0, -1], "transition_levels": [{"charges": "+7/+5", "above_valence_band_eV": 0.86, "below_conduction_band_eV": 7.25}, {"charges": "+5/+4", "above_valence_band_eV": 2.23, "below_conduction_band_eV": 5.88}, {"charges": "+4/+3", "above_valence_band_eV": 3.15, "below_conduction_band_eV": 4.96}, {"charges": "+3/+1", "above_valence_band_eV": 3.5, "below_conduction_band_eV": 4.6}, {"charges": "+1/0", "above_valence_band_eV": 3.56, "below_conduction_band_eV": 4.55}, {"charges": "0/-1", "above_valence_band_eV": 4.6, "below_conduction_band_eV": 3.51}], "formation_energy_with_fermi_level_at_valence_band_top_eV": {"+7": -11.0, "+6": -9.18, "+5": -9.28, "+4": -7.05, "+3": -3.9, "+2": 0.23, "+1": 3.11, "0": 6.67, "-1": 11.27}, "formation_energy_with_fermi_level_in_mid_gap_eV": 6.67, "growth_for_these_energies": {"favours_the_defect": "most", "chemical_potentials_from_elements_at_0_K_eV": {"P": 0.0, "O": -4.52}, "in_equilibrium_with": ["elemental P", "solid AlP from the Materials Project"]}, "unpaired_electrons": {"+7": 0, "+5": 0, "+4": 1, "+3": 0, "+1": 0, "0": 1, "-1": 0}, "capture_of_a_carrier": {"charge_before": -1, "captures": "hole", "zero_phonon_line_eV": 4.6, "relaxation_energy_eV": 1.18, "mean_phonon_energy_meV": 86, "huang_rhys_factor": 13.8, "classical_barrier_to_nonradiative_capture_eV": 2.48, "emission_peak_if_radiative_eV": 3.42, "emission_width_at_300_K_eV": 0.78}}, "bader_charges": {"method": "Bader's partition of r²SCAN's density in our DFT code, on VASP's structures and spins, in units of e. They are usually much smaller than formal charges.", "by_the_cell's_charge": {"+7": {"guest": 3.91, "atom_that_it_replaces": -1.73, "nearest_neighbours": [{"element": "O", "count": 4, "mean_charge": -1.65, "in_the_perfect_crystal": -1.73}]}, "+5": {"guest": 2.16, "atom_that_it_replaces": -1.73, "nearest_neighbours": [{"element": "O", "count": 2, "mean_charge": -1.6, "in_the_perfect_crystal": -1.73}]}, "+4": {"guest": 1.5, "atom_that_it_replaces": -1.73, "nearest_neighbours": [{"element": "O", "count": 2, "mean_charge": -1.64, "in_the_perfect_crystal": -1.73}]}, "+3": {"guest": 0.75, "atom_that_it_replaces": -1.73, "nearest_neighbours": [{"element": "O", "count": 2, "mean_charge": -1.64, "in_the_perfect_crystal": -1.73}]}, "+1": {"guest": -0.96, "atom_that_it_replaces": -1.73, "nearest_neighbours": [{"element": "Al", "count": 3, "mean_charge": 2.56, "in_the_perfect_crystal": 2.6}, {"element": "O", "count": 1, "mean_charge": -1.6, "in_the_perfect_crystal": -1.73}]}, "0": {"guest": -1.65, "atom_that_it_replaces": -1.73, "nearest_neighbours": [{"element": "Al", "count": 4, "mean_charge": 2.56, "in_the_perfect_crystal": 2.6}]}, "−1": {"guest": -2.29, "atom_that_it_replaces": -1.73, "nearest_neighbours": [{"element": "Al", "count": 4, "mean_charge": 2.55, "in_the_perfect_crystal": 2.6}]}}}, "second_code": {"method": "Our DFT code repeated the stable states in r²SCAN as single points on VASP's structures and spins, with its own PAW files and its own energies of the elements. It then searched each for a lower electronic state, with the spin free and the atoms held. The structures, the band edges, any change in a larger supercell and any hydrogen-like estimate are taken from the first calculation, so those aren't checked.", "levels_above_valence_band": {"(+7/+5)": {"VASP_eV": 0.86, "dft_eV": 0.91, "difference_as_percent_of_the_gap": 0.7}, "(+5/+4)": {"VASP_eV": 2.23, "dft_eV": 2.28, "difference_as_percent_of_the_gap": 0.6}, "(+4/+3)": {"VASP_eV": 3.15, "dft_eV": 3.14, "difference_as_percent_of_the_gap": -0.1}, "(+3/+1)": {"VASP_eV": 3.5, "dft_eV": 3.53, "difference_as_percent_of_the_gap": 0.3}, "(+1/0)": {"VASP_eV": 3.56, "dft_eV": 3.6, "difference_as_percent_of_the_gap": 0.5}, "(0/−1)": {"VASP_eV": 4.6, "dft_eV": 4.56, "difference_as_percent_of_the_gap": -0.5}}, "formation_energy_from_the_elements_in_mid_gap": {"VASP_eV": 11.29, "dft_eV": 11.18, "difference_as_percent": -0.9}, "search_by_charge": {"+7": "It found no state more than 0.05 eV lower.", "+5": "It found no state more than 0.05 eV lower.", "+4": "It found no state more than 0.05 eV lower.", "+3": "It found no state more than 0.05 eV lower.", "+1": "It found no state more than 0.05 eV lower.", "0": "It found no state more than 0.05 eV lower.", "−1": "It found no state more than 0.05 eV lower."}}, "g0w0": {"method": "Our DFT code ran G₀W₀ from r²SCAN, without spin–orbit coupling, on the host's own cell, with a k-mesh of 3×3×3, and on the defect's closed shells, with the supercell's 80 sites and one k-point. A closed shell's quasiparticle gives the level with the atoms held, and our own code corrects that for the cell's size, taking its charge as a point. VASP's energy of the relaxation that follows is added where an electron leaves, and subtracted where one arrives. A level that takes several electrons at once is the mean of its steps. These levels weren't converged in the cell's size or checked against measurements, and a d or f level can depend strongly on the functional from which G₀W₀ starts.", "host's_gap_eV": 9.68, "levels": {"(+5/+4)": {"r²SCAN's_level_as_percent_of_HSE06's_gap": 27, "G₀W₀'s_level_above_its_valence_band_eV": 2.87, "as_percent_of_its_gap": 30, "steps": [{"from_charge": 5, "to_charge": 4, "G₀W₀'s_level_with_the_atoms_held_eV": 4.16, "r²SCAN's_relaxation_energy_eV": 1.19, "change_in_a_larger_supercell_eV": -0.11}]}, "(+4/+3)": {"r²SCAN's_level_as_percent_of_HSE06's_gap": 39, "G₀W₀'s_level_above_its_valence_band_eV": 3.64, "as_percent_of_its_gap": 38, "steps": [{"from_charge": 3, "to_charge": 4, "G₀W₀'s_level_with_the_atoms_held_eV": 1.94, "r²SCAN's_relaxation_energy_eV": 1.88, "change_in_a_larger_supercell_eV": -0.19}]}, "(+3/+1)": {"r²SCAN's_level_as_percent_of_HSE06's_gap": 43, "G₀W₀'s_level_above_its_valence_band_eV": 4.14, "as_percent_of_its_gap": 43, "steps": [{"from_charge": 3, "to_charge": 2, "G₀W₀'s_level_with_the_atoms_held_eV": 7.35, "r²SCAN's_relaxation_energy_eV": 2.47, "change_in_a_larger_supercell_eV": 0.06}, {"from_charge": 1, "to_charge": 2, "G₀W₀'s_level_with_the_atoms_held_eV": 1.97, "r²SCAN's_relaxation_energy_eV": 1.4, "change_in_a_larger_supercell_eV": -0.03}]}, "(+1/0)": {"r²SCAN's_level_as_percent_of_HSE06's_gap": 44, "G₀W₀'s_level_above_its_valence_band_eV": 4.37, "as_percent_of_its_gap": 45, "steps": [{"from_charge": 1, "to_charge": 0, "G₀W₀'s_level_with_the_atoms_held_eV": 7.47, "r²SCAN's_relaxation_energy_eV": 3.04, "change_in_a_larger_supercell_eV": -0.05}]}, "(0/−1)": {"r²SCAN's_level_as_percent_of_HSE06's_gap": 57, "G₀W₀'s_level_above_its_valence_band_eV": 5.2, "as_percent_of_its_gap": 54, "steps": [{"from_charge": -1, "to_charge": 0, "G₀W₀'s_level_with_the_atoms_held_eV": 4.07, "r²SCAN's_relaxation_energy_eV": 1.18, "change_in_a_larger_supercell_eV": -0.05}]}}}}, "HSE06": {"method": {"name": "HSE06 supercell at one k-point, with the atoms relaxed from where r²SCAN left them after a search in PBEsol, and from the structures that were supplied afterwards, and corrected for its size, with r²SCAN's changes of energy in a larger supercell of 190 atoms", "program": "Our DFT code, after the semilocal runs in VASP 6.6.1, with our own scripts for the search, the relaxations and the size correction", "known_error": "As it's run here, 22 levels of single acceptors were 0.12 eV from measured ones on average, or 29% of their mean depth. It gave no value for 2 more, which may be the harder ones. The tests of the method as it's run here weren't blind: the calculation, and our rules for which values count, were refined after results on those cases had been seen, though nothing was fitted to them."}, "values": {"host_band_gap_eV": 8.12, "stable_charges": [7, 5, 4, 3, 1, 0, -1], "transition_levels": [{"charges": "+7/+5", "above_valence_band_eV": 0.99, "below_conduction_band_eV": 7.13}, {"charges": "+5/+4", "above_valence_band_eV": 2.24, "below_conduction_band_eV": 5.88}, {"charges": "+4/+3", "above_valence_band_eV": 2.98, "below_conduction_band_eV": 5.14}, {"charges": "+3/+1", "above_valence_band_eV": 3.51, "below_conduction_band_eV": 4.61}, {"charges": "+1/0", "above_valence_band_eV": 3.65, "below_conduction_band_eV": 4.47}, {"charges": "0/-1", "above_valence_band_eV": 4.38, "below_conduction_band_eV": 3.74}], "capture_of_a_carrier": {"charge_before": -1, "captures": "hole", "zero_phonon_line_eV": 4.38, "relaxation_energy_eV": 1.16, "mean_phonon_energy_meV": 86, "huang_rhys_factor": 13.6, "classical_barrier_to_nonradiative_capture_eV": 2.23, "emission_peak_if_radiative_eV": 3.22, "emission_width_at_300_K_eV": 0.77}}}, "DD-RSH-CAM": {"method": {"name": "DD-RSH-CAM supercell at one k-point, with the atoms relaxed from where r²SCAN left them after a search in PBEsol, and from the structures that were supplied afterwards, and corrected for its size, with r²SCAN's changes of energy in a larger supercell of 190 atoms", "program": "Our DFT code, after the semilocal runs in VASP 6.6.1, with our own scripts for the search, the relaxations and the size correction", "known_error": "As it's run here, 20 levels of single acceptors were 0.53 eV from measured ones on average, or 122% of their mean depth, and mostly too deep. We count that as a miss. It gave no value for 4 more, which may be the harder ones. The tests of the method as it's run here weren't blind: the calculation, and our rules for which values count, were refined after results on those cases had been seen, though nothing was fitted to them."}, "values": {"host_band_gap_eV": 9.99, "stable_charges": [7, 5, 4, 3, 1, 0, -1], "transition_levels": [{"charges": "+7/+5", "above_valence_band_eV": 2.6, "below_conduction_band_eV": 7.39}, {"charges": "+5/+4", "above_valence_band_eV": 3.45, "below_conduction_band_eV": 6.54}, {"charges": "+4/+3", "above_valence_band_eV": 4.29, "below_conduction_band_eV": 5.7}, {"charges": "+3/+1", "above_valence_band_eV": 4.87, "below_conduction_band_eV": 5.12}, {"charges": "+1/0", "above_valence_band_eV": 4.97, "below_conduction_band_eV": 5.02}, {"charges": "0/-1", "above_valence_band_eV": 5.63, "below_conduction_band_eV": 4.36}], "capture_of_a_carrier": {"charge_before": -1, "captures": "hole", "zero_phonon_line_eV": 5.63, "relaxation_energy_eV": 1.23, "mean_phonon_energy_meV": 88, "huang_rhys_factor": 14.0, "classical_barrier_to_nonradiative_capture_eV": 3.94, "emission_peak_if_radiative_eV": 4.4, "emission_width_at_300_K_eV": 0.8}}}}, "agreement": "The functionals r²SCAN, HSE06 and DD-RSH-CAM agree that this defect can turn positive (a donor level) or negative (an acceptor level), and that it is stable at a charge of +7, +5, +4, +3, +1, 0 and −1. A level counts here however deep it is, and needn't dope the crystal. Of the levels that can be compared, (+7/+5) differs most: r²SCAN, HSE06 and DD-RSH-CAM put it 11%, 12% and 26% of the way up their gaps, and differ by 15% of the gap. These results aren't independent: they share the structures that were supplied, the hybrids otherwise start from r²SCAN's structures and spins, or from each other's, and try no other charge, and r²SCAN takes HSE06's band edges.", "formation_energy_from_the_elements_in_mid_gap": {"about": "The guest comes from its element at 0 K, and any atom that it replaces returns to its own, so no compound limits their chemical potentials. The Fermi level is in the middle of HSE06's gap, and each method has its own lowest charge there. The elements have r²SCAN's structures and magnetic orders in each method, but for weak moments and moves worth under 0.05 eV, and any change that r²SCAN found in a larger supercell is added in each. Unless it's noted otherwise, the r²SCAN and rev-vdW-DF2 values are VASP's, shifted by our DFT code's difference from it on single points in r²SCAN. The HSE06 value comes from the same code and supercells as its levels, with no dispersion forces. The rev-vdW-DF2 value comes from single points in VASP on r²SCAN's structures and spins, at each charge within 0.5 eV of the lowest in r²SCAN. HSE06's and rev-vdW-DF2's formation energies haven't been checked against measurements.", "r²SCAN": {"program": "VASP, shifted towards our DFT code", "charge": 0, "energy_eV": 11.18}, "HSE06": {"program": "our DFT code", "charge": 0, "energy_eV": 10.86, "by_charge_with_fermi_level_at_valence_band_top_eV": {"+7": -7.0, "+5": -5.03, "+4": -2.79, "+3": 0.18, "+1": 7.21, "0": 10.86, "−1": 15.24}}, "rev-vdW-DF2": {"program": "VASP, shifted towards our DFT code", "charge": 0, "energy_eV": 11.13}, "agreement": {"on_the_sign": "they agree", "spread_eV": 0.32, "spread_as_percent_of_the_mean_size": 3}}, "explaining_quantities": {"about": "These are for the first supercell, and the charges that came out stable, except those whose energy is only an estimate. Each functional relaxes from the last one's structure, and stops once it's predicted to gain under 8 meV more (16 in r²SCAN, after its first step), so distances may be a few hundredths of an Å off its own minimum, or still the last one's. One k-point can split bonds that should be equal, by as much as 6% for a soft centre in a narrow gap, and so a splitting of that size doesn't show a real distortion. A guest's move off its site may be false too. Orbitals are Kohn–Sham ones at the supercell's one k-point, which misses the band edges, and count from that functional's own valence-band top with no correction for the cell's charge, so they aren't transition levels. The nearest atoms needn't all be bonded.", "host_band_edges_on_r²SCAN's_structure_with_the_mean_potentials_aligned": {"r²SCAN": {"valence_band_top_eV": 0.0, "conduction_band_bottom_eV": 7.15}, "HSE06": {"valence_band_top_eV": -0.88, "conduction_band_bottom_eV": 7.23}}, "host_static_permittivity_in_r²SCAN_principal_values": [9.4, 9.4, 11.4], "r²SCAN": {"moments_and_shares": "within VASP's atomic spheres", "nearest_atoms_of_the_replaced_atom_Å": {"Al": [1.86, 1.86, 1.97, 1.97]}, "by_charge": {"+7": {"nearest_atoms_Å": {"O": [1.49, 1.5, 1.57, 1.58]}, "guest_off_its_site_Å": 2.81, "largest_move_of_a_host_atom_Å": 1.64, "the_cell's_moment_μB": 0, "highest_filled_orbital": {"eV": -0.11, "percent_on_the_guest": 0}, "lowest_empty_orbital": {"eV": 5.47, "percent_on_the_guest": 1}}, "+5": {"nearest_atoms_Å": {"O": [1.53, 1.54, 2.67, 2.68]}, "guest_off_its_site_Å": 1.28, "largest_move_of_a_host_atom_Å": 1.62, "the_cell's_moment_μB": 0, "highest_filled_orbital": {"eV": -0.14, "percent_on_the_guest": 0}, "lowest_empty_orbital": {"eV": 3.49, "percent_on_the_guest": 54}}, "+4": {"nearest_atoms_Å": {"O": [1.6, 1.6, 2.61, 2.63]}, "guest_off_its_site_Å": 1.29, "largest_move_of_a_host_atom_Å": 1.54, "the_cell's_moment_μB": 1, "moment_on_the_guest_μB": 0.35, "highest_filled_orbital": {"eV": 2.78, "percent_on_the_guest": 48}, "lowest_empty_orbital": {"eV": 4.72, "percent_on_the_guest": 53}}, "+3": {"nearest_atoms_Å": {"O": [1.65, 1.65, 2.68], "Al": [2.22]}, "guest_off_its_site_Å": 1.26, "largest_move_of_a_host_atom_Å": 1.52, "the_cell's_moment_μB": 0, "highest_filled_orbital": {"eV": 2.83, "percent_on_the_guest": 42}, "lowest_empty_orbital": {"eV": 5.97, "percent_on_the_guest": 23}}, "+1": {"nearest_atoms_Å": {"O": [1.85], "Al": [2.12, 2.16, 2.18]}, "guest_off_its_site_Å": 0.38, "largest_move_of_a_host_atom_Å": 0.59, "the_cell's_moment_μB": 0, "highest_filled_orbital": {"eV": 2.07, "percent_on_the_guest": 44}, "lowest_empty_orbital": {"eV": 5.17, "percent_on_the_guest": 44}}, "0": {"nearest_atoms_Å": {"Al": [2.09, 2.12, 2.22, 2.23]}, "guest_off_its_site_Å": 0.18, "largest_move_of_a_host_atom_Å": 0.34, "the_cell's_moment_μB": 1, "moment_on_the_guest_μB": 0.37, "highest_filled_orbital": {"eV": 2.24, "percent_on_the_guest": 44}, "lowest_empty_orbital": {"eV": 3.97, "percent_on_the_guest": 55}}, "-1": {"nearest_atoms_Å": {"Al": [2.08, 2.08, 2.15, 2.15]}, "guest_off_its_site_Å": 0.13, "largest_move_of_a_host_atom_Å": 0.29, "the_cell's_moment_μB": 0, "highest_filled_orbital": {"eV": 3.33, "percent_on_the_guest": 53}, "lowest_empty_orbital": {"eV": 8.24, "percent_on_the_guest": 1}}}}, "HSE06": {"moments_and_shares": "Hirshfeld's and Voronoi's, in our DFT code", "nearest_atoms_of_the_replaced_atom_Å": {"Al": [1.86, 1.86, 1.97, 1.97]}, "by_charge": {"+7": {"nearest_atoms_Å": {"O": [1.49, 1.5, 1.56, 1.57]}, "guest_off_its_site_Å": 2.82, "largest_move_of_a_host_atom_Å": 1.64, "the_cell's_moment_μB": 0, "highest_filled_orbital": {"eV": -0.15, "percent_on_the_guest": 0}, "lowest_empty_orbital": {"eV": 6.73, "percent_on_the_guest": 1}}, "+5": {"nearest_atoms_Å": {"O": [1.53, 1.54, 2.67, 2.68]}, "guest_off_its_site_Å": 1.29, "largest_move_of_a_host_atom_Å": 1.62, "the_cell's_moment_μB": 0, "highest_filled_orbital": {"eV": -0.16, "percent_on_the_guest": 0}, "lowest_empty_orbital": {"eV": 4.75, "percent_on_the_guest": 53}}, "+4": {"nearest_atoms_Å": {"O": [1.6, 1.6, 2.62, 2.63]}, "guest_off_its_site_Å": 1.27, "largest_move_of_a_host_atom_Å": 1.54, "the_cell's_moment_μB": 1, "moment_on_the_guest_μB": 0.51, "highest_filled_orbital": {"eV": 3.09, "percent_on_the_guest": 49}, "lowest_empty_orbital": {"eV": 5.68, "percent_on_the_guest": 49}}, "+3": {"nearest_atoms_Å": {"O": [1.65, 1.65, 2.68], "Al": [2.22]}, "guest_off_its_site_Å": 1.24, "largest_move_of_a_host_atom_Å": 1.53, "the_cell's_moment_μB": 0, "highest_filled_orbital": {"eV": 3.06, "percent_on_the_guest": 43}, "lowest_empty_orbital": {"eV": 7.05, "percent_on_the_guest": 29}}, "+1": {"nearest_atoms_Å": {"O": [1.82], "Al": [2.12, 2.17, 2.2]}, "guest_off_its_site_Å": 0.4, "largest_move_of_a_host_atom_Å": 0.62, "the_cell's_moment_μB": 0, "highest_filled_orbital": {"eV": 2.37, "percent_on_the_guest": 44}, "lowest_empty_orbital": {"eV": 6.58, "percent_on_the_guest": 40}}, "0": {"nearest_atoms_Å": {"Al": [2.11, 2.11, 2.23, 2.23]}, "guest_off_its_site_Å": 0.18, "largest_move_of_a_host_atom_Å": 0.34, "the_cell's_moment_μB": 1, "moment_on_the_guest_μB": 0.55, "highest_filled_orbital": {"eV": 2.48, "percent_on_the_guest": 53}, "lowest_empty_orbital": {"eV": 4.96, "percent_on_the_guest": 54}}, "-1": {"nearest_atoms_Å": {"Al": [2.08, 2.08, 2.16, 2.16]}, "guest_off_its_site_Å": 0.13, "largest_move_of_a_host_atom_Å": 0.3, "the_cell's_moment_μB": 0, "highest_filled_orbital": {"eV": 3.62, "percent_on_the_guest": 53}, "lowest_empty_orbital": {"eV": 9.23, "percent_on_the_guest": 1}}}}, "DD-RSH-CAM": {"moments_and_shares": "Hirshfeld's and Voronoi's, in our DFT code", "nearest_atoms_of_the_replaced_atom_Å": {"Al": [1.86, 1.86, 1.97, 1.97]}, "by_charge": {"+7": {"nearest_atoms_Å": {"O": [1.48, 1.49, 1.55, 1.55]}, "guest_off_its_site_Å": 2.83, "largest_move_of_a_host_atom_Å": 1.65, "the_cell's_moment_μB": 0, "highest_filled_orbital": {"eV": -0.18, "percent_on_the_guest": 0}, "lowest_empty_orbital": {"eV": 8.75, "percent_on_the_guest": 1}}, "+5": {"nearest_atoms_Å": {"O": [1.51, 1.51, 2.7, 2.7]}, "guest_off_its_site_Å": 1.33, "largest_move_of_a_host_atom_Å": 1.63, "the_cell's_moment_μB": 0, "highest_filled_orbital": {"eV": -0.16, "percent_on_the_guest": 19}, "lowest_empty_orbital": {"eV": 6.81, "percent_on_the_guest": 54}}, "+4": {"nearest_atoms_Å": {"O": [1.58, 1.58, 2.65, 2.67]}, "guest_off_its_site_Å": 1.31, "largest_move_of_a_host_atom_Å": 1.56, "the_cell's_moment_μB": 1, "moment_on_the_guest_μB": 0.53, "highest_filled_orbital": {"eV": 3.54, "percent_on_the_guest": 51}, "lowest_empty_orbital": {"eV": 7.86, "percent_on_the_guest": 50}}, "+3": {"nearest_atoms_Å": {"O": [1.63, 1.63, 2.7], "Al": [2.21]}, "guest_off_its_site_Å": 1.27, "largest_move_of_a_host_atom_Å": 1.54, "the_cell's_moment_μB": 0, "highest_filled_orbital": {"eV": 3.53, "percent_on_the_guest": 45}, "lowest_empty_orbital": {"eV": 9.18, "percent_on_the_guest": 27}}, "+1": {"nearest_atoms_Å": {"O": [1.79], "Al": [2.12, 2.19, 2.19]}, "guest_off_its_site_Å": 0.4, "largest_move_of_a_host_atom_Å": 0.64, "the_cell's_moment_μB": 0, "highest_filled_orbital": {"eV": 2.8, "percent_on_the_guest": 45}, "lowest_empty_orbital": {"eV": 8.8, "percent_on_the_guest": 38}}, "0": {"nearest_atoms_Å": {"Al": [2.11, 2.12, 2.24, 2.24]}, "guest_off_its_site_Å": 0.19, "largest_move_of_a_host_atom_Å": 0.35, "the_cell's_moment_μB": 1, "moment_on_the_guest_μB": 0.56, "highest_filled_orbital": {"eV": 2.87, "percent_on_the_guest": 46}, "lowest_empty_orbital": {"eV": 6.99, "percent_on_the_guest": 54}}, "-1": {"nearest_atoms_Å": {"Al": [2.09, 2.09, 2.17, 2.17]}, "guest_off_its_site_Å": 0.13, "largest_move_of_a_host_atom_Å": 0.3, "the_cell's_moment_μB": 0, "highest_filled_orbital": {"eV": 4.07, "percent_on_the_guest": 54}, "lowest_empty_orbital": {"eV": 11.19, "percent_on_the_guest": 1}}}}}, "structure": {"host": {"relaxed_in": "r²SCAN", "relaxed_by": "our DFT code", "cell": {"a": 4.759, "c": 12.996}, "sites": [["Al", "12c", 0, 0, 0.1481], ["O", "18e", 0.3064, 0, 0.25]], "starting_structure": "a measured one from the Crystallography Open Database"}, "defect_in_r²SCAN": {"supercell_vectors_Å": [[-4.759, -8.244, 0.0], [-9.519, 0.0, 0.0], [-4.759, -2.748, -8.664]], "the_16_nearest_atoms_from_the_guest_by_charge_Å": {"+7": [["O", 0.55, -1.26, 0.57], ["O", 0.5, 1.37, 0.37], ["O", -0.15, 0.03, -1.56], ["O", -1.52, 0.08, 0.39], ["Al", -1.3, 1.86, -0.5], ["Al", -1.12, -1.48, 1.62], ["O", -0.37, -0.08, 2.73], ["Al", 1.46, 0.09, -2.46], ["O", 2.08, -1.39, -1.69], ["Al", 1.35, -2.68, -0.4], ["Al", -1.13, -1.37, -2.57], ["O", -0.15, -2.64, -1.7], ["O", 2.26, 1.48, -1.68], ["O", -0.37, 2.77, -1.74], ["O", -1.79, -2.78, 0.57], ["O", -2.52, 1.42, -1.71]], "+5": [["O", -0.91, 1.24, 0.01], ["O", -0.91, -1.23, -0.02], ["O", 0.56, 1.45, 2.17], ["O", 0.56, -1.44, -2.18], ["O", 0.75, -1.37, 2.18], ["O", 0.75, 1.38, -2.2], ["O", -1.83, -0.11, 2.22], ["O", -1.83, 0.12, -2.23], ["Al", 2.27, -1.5, 0.97], ["Al", 2.27, 1.51, -0.99], ["Al", -0.14, -2.77, -0.91], ["Al", -0.14, 2.77, 0.9], ["Al", -0.18, 0.0, 2.93], ["Al", -0.18, 0.01, -2.94], ["Al", -2.6, -1.35, 0.91], ["Al", -2.6, 1.35, -0.92]], "+4": [["O", -0.94, 1.27, 0.24], ["O", -0.91, -1.3, 0.2], ["O", 0.56, -1.52, -2.05], ["O", 0.77, 1.44, -2.06], ["Al", -0.17, 0.01, -2.65], ["O", -1.86, 0.12, -2.03], ["Al", 2.25, 1.5, -0.78], ["Al", -0.17, -2.77, -0.71], ["O", 0.75, -1.38, 2.41], ["Al", 2.21, -1.46, 1.15], ["O", 0.55, 1.5, 2.41], ["Al", -0.17, 2.74, 1.1], ["Al", -2.58, 1.35, -0.7], ["O", -1.85, -0.11, 2.42], ["Al", -0.19, 0.0, 3.06], ["Al", -2.56, -1.34, 1.09]], "+3": [["O", -0.93, -1.34, 0.25], ["O", -0.98, 1.29, 0.3], ["Al", -0.15, 0.04, -2.21], ["O", 0.54, -1.59, -2.09], ["O", 0.79, 1.54, -2.09], ["Al", 2.11, -1.38, 1.13], ["Al", 2.22, 1.52, -0.77], ["O", -1.92, 0.15, -2.05], ["Al", -0.21, -2.77, -0.7], ["O", 0.71, -1.39, 2.44], ["O", 0.52, 1.53, 2.44], ["Al", -0.21, 2.75, 1.1], ["Al", -2.6, 1.37, -0.67], ["Al", -0.21, 0.02, 3.04], ["O", -1.89, -0.09, 2.42], ["Al", -2.58, -1.32, 1.08]], "+1": [["O", -0.62, -0.95, -1.47], ["Al", 0.96, -1.41, 1.26], ["Al", 0.92, 1.83, -0.71], ["Al", -1.81, 0.51, -1.11], ["Al", -1.69, 0.11, 1.62], ["O", 1.62, 0.42, -2.02], ["O", -2.45, -1.06, 0.3], ["O", -0.7, 1.7, -1.98], ["O", 0.05, -2.73, 0.33], ["O", 2.54, -1.1, 0.32], ["O", -0.69, -1.21, 2.5], ["O", 1.52, 0.07, 2.45], ["O", -2.45, 1.55, 0.25], ["O", 2.48, 1.52, 0.24], ["Al", -1.6, -2.48, -0.49], ["O", -0.87, 1.64, 2.35]], "0": [["Al", 0.92, 1.61, -0.96], ["Al", 0.92, -1.64, 0.98], ["Al", -1.73, 0.09, -1.39], ["Al", -1.73, -0.11, 1.4], ["O", 1.54, 0.15, -2.24], ["O", 1.54, -0.17, 2.25], ["O", -0.92, 1.44, 2.16], ["O", -0.92, -1.46, -2.15], ["O", -0.72, 1.43, -2.25], ["O", -2.44, 1.28, -0.02], ["O", -2.45, -1.31, 0.03], ["O", -0.72, -1.44, 2.26], ["O", 2.5, 1.3, -0.04], ["O", 2.5, -1.32, 0.05], ["O", 0.03, 2.93, -0.03], ["O", 0.03, -2.95, 0.04]], "-1": [["Al", 0.95, -1.6, 0.92], ["Al", 0.95, 1.6, -0.93], ["Al", -1.62, -0.06, 1.4], ["Al", -1.62, 0.06, -1.41], ["O", -2.4, 1.31, -0.01], ["O", -2.4, -1.31, 0.01], ["O", -0.67, -1.44, 2.28], ["O", -0.67, 1.45, -2.28], ["O", 1.61, -0.16, 2.27], ["O", 1.61, 0.17, -2.27], ["O", -0.9, 1.52, 2.24], ["O", -0.9, -1.51, -2.24], ["O", 2.57, -1.31, 0.04], ["O", 2.57, 1.31, -0.05], ["O", 0.08, -2.97, 0.03], ["O", 0.08, 2.97, -0.04]]}}}, "notes": {"on all the methods": ["Charges from +7 to −1 were calculated, in a supercell of 80 atoms whose images lie 9.5 Å apart. There, at one mean-value k-point, away from Γ, VASP relaxed 168 defect structures with PBEsol, and then, with r²SCAN, the best at each charge that the defect held. A relaxation stops, often at its first step in the second functional, once it is predicted to gain under 4 meV more in the first or 8 meV in the second (16 after its first step), and that gain is counted. One that runs out of steps may have up to 50 meV left. The size correction (after Kumagai and Oba) uses a static permittivity of 9.4 to 11.4 by axis. Of the structures in PBEsol, 80 began from random distortions, at charges of +7, +6, +5, +3, +2, +1, 0 and −1, and five of these came to no usable end. Where PBEsol left other forms near the best there, the lowest few were relaxed in r²SCAN too. Last, 17 in PBEsol began from the best structure of a nearby charge, which led to a lower state at a charge of +3. That stage, with its finds carried to nearby charges, lowered the first supercell's own state by 2.46 eV at +7, 2.26 eV at +6, 2.34 eV at +5, 2.64 eV at +4 and 0.92 eV at +3. Since the first supercell's size can decide between close structures, one more of them, at a charge of +7, was relaxed in r²SCAN in a larger one too. No clearly lower state came of that. After all that, three more structures were supplied, since other runs of ours suggested a lower state or a further stable charge. At +7 and +2 there were two from a separate search of ours for the same defect, in r²SCAN and HSE06, whose moves of the atoms were copied from a wider supercell. At +3 there was one from an earlier pass of this study, which the present one had replaced or dropped. Each was relaxed in r²SCAN in the first supercell and, if it was sound there, in the larger one, which decides. That lowered r²SCAN's own state by 0.45 eV at +7 and 0.10 eV at +2. At +3 it gave no clearly lower state that is counted in r²SCAN. No such find was supplied at other charges, whose changes in the larger supercell stay as they were.", "Only the nearest neighbours are listed, so longer bonds may be left out.", "Every value leaves out spin–orbit coupling, which in r²SCAN hardly changes the host's gap.", "The host was relaxed with its symmetry kept. On a coarser k-mesh that both codes took, VASP's gap with the supercell's PAW files differs from our DFT code's in HSE06 by −0.025 eV (−0.3%), and in DD-RSH-CAM by −0.117 eV (−1.2%). The conduction-band bottom is set by our DFT code's gap, so depths below it from VASP's cells would change by as much against VASP's own.", "DD-RSH-CAM's share of exact exchange comes from the electronic permittivity in r²SCAN, and wasn't made self-consistent. Fitted to the screening in the random-phase approximation on r²SCAN's bands, its inverse range is 1.56 Å⁻¹.", "The search can still miss a lower structure. In 91 settled defects of a random sample, twelve further random starting structures at each charge that they held lowered the least energy at some Fermi level by over 0.1 eV in 11, in r²SCAN's first supercell. The median of those falls was 0.4 eV (17% of the gap), and the largest 1.9 eV. Counting unstable charges too, 27 of 424 states fell by over 0.1 eV. This record's values include no such further random structures.", "To scale any error here, 0.1 eV is 1.2% of this crystal's gap in HSE06. The tests and other runs of ours that the methods' notes cite mostly used earlier builds of the programs."], "on r²SCAN": ["Aligned by the mean electrostatic potential, HSE06's valence-band top lies 0.88 eV below r²SCAN's, and its conduction-band bottom 0.07 eV above r²SCAN's, whose gap is 7.15 eV with the supercell's settings. Unless it is said below, a deep level stays put while those edges move, so its depth changes by that edge's shift.", "With r²SCAN, VASP also relaxed the states that are stable or nearly so in a larger supercell, of 190 atoms whose images lie 12.7 Å apart, and corrected them likewise. That changed their energies by +0.21 eV at +7, +0.46 eV at +6, +0.18 eV at +5, +0.07 eV at +4, −0.12 eV at +3, −0.06 eV at +2, −0.09 eV at +1, −0.14 eV at 0 and −0.19 eV at −1. The results include those changes, while the structures and the relaxation that follows a capture are the first cell's. Any other charge takes the change of the nearest one that was repeated. Counting from the valence-band top, the first cell alone gave (+7/+5) at 0.88 eV; (+5/+4) at 2.34 eV; (+4/+3) at 3.34 eV; (+3/+1) at 3.49 eV; (+1/0) at 3.61 eV; (0/−1) at 4.65 eV. A still larger cell might move (+5/+4), (+4/+3) and the formation energy by up to as much again, either way.", "The level (+7/+5) takes more than one electron at once (negative U), and there the charge +6 lies 0.97 eV higher. The level (+3/+1) takes more than one electron at once (negative U), and there the charge +2 lies 0.63 eV higher.", "At a charge of −1, it has 4 Al at 2.08 to 2.15 Å, where O had 4 Al at 1.86 to 1.97 Å. At a charge of 0, with one unpaired electron and 59% of the atoms' spin on one P, it has 4 Al at 2.09 to 2.23 Å, where O had 4 Al at 1.86 to 1.97 Å. At a charge of +1, it has 1 O at 1.85 Å and 3 Al at 2.12 to 2.18 Å, where O had 4 Al at 1.86 to 1.97 Å (of which 1 Al is now 2.34 Å away), and lies 0.4 Å off the site. At a charge of +3, it has 2 O at 1.65 Å, where O had 4 Al at 1.86 to 1.97 Å (of which 4 Al are now 2.22 to 3.05 Å away), and lies 1.3 Å off the site, and one Al atom has moved 1.5 Å away from the defect's site. At a charge of +4, with one unpaired electron and 56% of the atoms' spin on one P, it has 2 O at 1.60 Å, where O had 4 Al at 1.86 to 1.97 Å (of which 4 Al are now 2.66 to 3.06 Å away), and lies 1.3 Å off the site, and 2 Al atoms have moved 1.5 Å away from the defect's site.", "At a charge of −1 the defect can capture a hole from the valence-band top, which frees 4.60 eV. The atoms then move, by 1.2 amu^½ Å in mass-weighted distance, and give 1.18 eV to phonons, so the emission peaks at 3.42 eV. Of that relaxation, 0.49 eV is the correction for the cell's size, mostly for the ions' polarisation beyond it. The motion and its forces are only those within the cell. By the forces that set off that motion, the phonons' mean energy is 86 meV, and so the Huang–Rhys factor is 14. That makes the band 0.75 eV wide at half its height in the cold, and 0.78 eV at 300 K. The two states' parabolas cross 2.5 eV up, which is the classical barrier to capture without light. Any error in HSE06's gap passes into these energies. Stiff modes rule the phonons' mean energy, so the Huang–Rhys factor is a lower bound. The hole is taken from its band's edge, though by this method it first traps itself in this crystal, by 0.80 eV, which would lower the zero-phonon line by as much. In our tests of an earlier version of this method in GaN, emission peaks were 0.15 to 0.9 eV too low, or 4 to 26% of its gap.", "At a charge of +7 the correction for the cell's size is 8.8 eV. It takes the charge as a point, and hasn't been tested here at so high a charge, so what rests on that state is less sure than usual.", "O₂ is taken as no richer than at 1000 K and 1 bar, and all else is at 0 K. With the Fermi level less than 1.86 eV above the valence-band top its energy is below zero, so it would form until it had pushed the Fermi level back.", "The size correction reaches 8.8 eV in the first supercell, so the energy at a charge of +7, +6, +5, +4 and +3 is less sure. The level (+7/+5) lies inside r²SCAN's own valence band, and would leave the gap if it moved with that edge to HSE06's. By this method, the last hole at a charge of +7 is bound hardly more deeply, if at all, than one that traps itself in the perfect crystal, which gains 0.80 eV with its self-interaction avoided. So it may belong or pass to the host, and that charge may not be stable. Its structure at a charge of +7 and +5 isn't described here, and may differ by bonds that are broken or made. HSE06 often makes so wide a gap too narrow, by a few tenths of an eV or, in the widest, by over 2 eV, so levels may lie further from one edge or both than is given, and one just inside the true gap may be missed. The edges' error also passes into the formation energies of charged states, and of those with a shallow or localised carrier.", "The chemical potentials rest on energies at 0 K in r²SCAN, by our DFT code, of the elements, the host and any competing phases, each relaxed within its symmetry and searched for lower magnetic states in small cells. Those phases were picked from lists of known and predicted crystals by earlier calculations and learned potentials' estimates, so one may have been missed. Unmeasured cells that seem to be only the host with a little of the guest weren't counted."], "on HSE06": ["Our DFT code then relaxed the perfect cell and twelve of the defect's structures in HSE06, on the same lattice. The perfect cell's atoms hardly moved. The valence-band top and the gap of 8.12 eV are HSE06's by our DFT code for the crystal's own cell, whose atoms were relaxed likewise, but on a k-mesh and with its symmetry kept. That widened the gap by 0.01 eV.", "At each structure's end our DFT code searched for a lower electronic state, with the net spin free. The atoms were held in that search, so it can miss a state that is lower only once they have moved. For the states that count it found none more than 0.03 eV lower.", "Last, this hybrid relaxed the defect straight from each supplied structure. At +7 and +2 that gave the state that counts, whose gain on relaxing is from there. At +3 that gave no clearly lower state that is counted.", "With r²SCAN, VASP also relaxed the states that are stable or nearly so in a larger supercell, of 190 atoms whose images lie 12.7 Å apart, and corrected them likewise. That changed their energies by +0.21 eV at +7, +0.46 eV at +6, +0.18 eV at +5, +0.07 eV at +4, −0.12 eV at +3, −0.06 eV at +2, −0.09 eV at +1, −0.14 eV at 0 and −0.19 eV at −1. HSE06 wasn't run in that cell, and its energies at those charges are given the same changes. A still larger cell might move a level by up to as much again, either way. Any other charge takes the change of the nearest one that was repeated.", "As the Fermi level rises through the gap, the defect's charge goes from +7 to +5, then +4, then +3, then +1, then 0, then −1. (+7/+5) lies 0.99 eV above the valence-band top and 7.13 eV below the conduction-band bottom. It takes more than one electron at once (negative U), and there the charge +6 lies 1.07 eV higher. (+5/+4) lies 2.24 eV above the valence-band top and 5.88 eV below the conduction-band bottom. (+4/+3) lies 2.98 eV above the valence-band top and 5.14 eV below the conduction-band bottom. (+3/+1) lies 3.51 eV above the valence-band top and 4.61 eV below the conduction-band bottom. It takes more than one electron at once (negative U), and there the charge +2 lies 0.76 eV higher. (+1/0) lies 3.65 eV above the valence-band top and 4.47 eV below the conduction-band bottom. (0/−1) lies 4.38 eV above the valence-band top and 3.74 eV below the conduction-band bottom.", "Counting from the valence-band top, the study from r²SCAN's energies, in HSE06's gap of 8.11 eV on r²SCAN's structure, has (+7/+5) at 0.86 eV; (+5/+4) at 2.23 eV; (+4/+3) at 3.15 eV; (+3/+1) at 3.51 eV; (+1/0) at 3.56 eV; (0/−1) at 4.60 eV.", "At a charge of −1, it has 4 Al at 2.08 to 2.16 Å, where O had 4 Al at 1.86 to 1.97 Å. At a charge of 0, with one unpaired electron and 55% of the atoms' spin on one P, it has 4 Al at 2.11 to 2.23 Å, where O had 4 Al at 1.86 to 1.97 Å. At a charge of +1, it has 1 O at 1.82 Å and 3 Al at 2.12 to 2.20 Å, where O had 4 Al at 1.86 to 1.97 Å (of which 1 Al is now 2.35 Å away), and lies 0.4 Å off the site. At a charge of +3, it has 2 O at 1.65 Å, where O had 4 Al at 1.86 to 1.97 Å (of which 4 Al are now 2.22 to 3.05 Å away), and lies 1.2 Å off the site, and one Al atom has moved 1.5 Å away from the defect's site. At a charge of +4, with one unpaired electron and 51% of the atoms' spin on one P, it has 2 O at 1.60 Å, where O had 4 Al at 1.86 to 1.97 Å (of which 4 Al are now 2.66 to 3.06 Å away), and lies 1.3 Å off the site, and 2 Al atoms have moved 1.5 Å away from the defect's site.", "The defect's own relaxation in HSE06 gained 1.65 eV at +7, 0.02 eV at +6, 0.01 eV at +5, 0.01 eV at +4, 0.01 eV at +3, 0.37 eV at +2, 0.02 eV at +1, 0.01 eV at 0 and 0.01 eV at −1.", "At a charge of −1 the defect can capture a hole from the valence-band top, which frees 4.38 eV. The atoms then move, by 1.2 amu^½ Å in mass-weighted distance, and give 1.16 eV to phonons, so the emission peaks at 3.22 eV. Of that relaxation, 0.49 eV is the correction for the cell's size, mostly for the ions' polarisation beyond it. The motion and its forces are only those within the cell. By the forces that set off that motion, the phonons' mean energy is 86 meV, and so the Huang–Rhys factor is 14. That makes the band 0.74 eV wide at half its height in the cold, and 0.77 eV at 300 K. The two states' parabolas cross 2.2 eV up, which is the classical barrier to capture without light. Any error in HSE06's gap passes into these energies. Stiff modes rule the phonons' mean energy, so the Huang–Rhys factor is a lower bound. This hybrid's light, as it's calculated here, wasn't checked against measurement.", "At a charge of +7 the correction for the cell's size is 7.1 eV. It takes the charge as a point, and hasn't been tested here at so high a charge, so what rests on that state is less sure than usual.", "In the study in r²SCAN, the last hole at a charge of +7 is bound hardly more deeply, if at all, than one that traps itself in the perfect crystal, which gains 0.80 eV with its self-interaction avoided. So it may belong or pass to the host, and that charge may not be stable. HSE06 often makes so wide a gap too narrow, by a few tenths of an eV or, in the widest, by over 2 eV, so levels may lie further from one edge or both than is given, and one just inside the true gap may be missed."], "on DD-RSH-CAM": ["Our DFT code then relaxed the perfect cell and twelve of the defect's structures in DD-RSH-CAM, on the same lattice. The perfect cell's atoms hardly moved. The valence-band top and the gap of 9.99 eV are DD-RSH-CAM's by our DFT code for the crystal's own cell, whose atoms were relaxed likewise, but on a k-mesh and with its symmetry kept. That widened the gap by 0.01 eV. DD-RSH-CAM's share of exact exchange falls from 100% at short range to 32% at long range, which is the inverse of the crystal's electronic permittivity, and is half way between at 0.3 Å.", "At each structure's end our DFT code searched for a lower electronic state, with the net spin free. The atoms were held in that search, so it can miss a state that is lower only once they have moved. For the states that count it found none more than 0.03 eV lower.", "Last, this hybrid relaxed the defect straight from each supplied structure. At +7 and +2 that gave the state that counts, whose gain on relaxing is from there. At +3 that gave no clearly lower state that is counted.", "With r²SCAN, VASP also relaxed the states that are stable or nearly so in a larger supercell, of 190 atoms whose images lie 12.7 Å apart, and corrected them likewise. That changed their energies by +0.21 eV at +7, +0.46 eV at +6, +0.18 eV at +5, +0.07 eV at +4, −0.12 eV at +3, −0.06 eV at +2, −0.09 eV at +1, −0.14 eV at 0 and −0.19 eV at −1. DD-RSH-CAM wasn't run in that cell, and its energies at those charges are given the same changes. A still larger cell might move a level by up to as much again, either way. Any other charge takes the change of the nearest one that was repeated.", "As the Fermi level rises through the gap, the defect's charge goes from +7 to +5, then +4, then +3, then +1, then 0, then −1. (+7/+5) lies 2.60 eV above the valence-band top and 7.39 eV below the conduction-band bottom. It takes more than one electron at once (negative U), and there the charge +6 lies 1.22 eV higher. (+5/+4) lies 3.45 eV above the valence-band top and 6.54 eV below the conduction-band bottom. (+4/+3) lies 4.29 eV above the valence-band top and 5.70 eV below the conduction-band bottom. (+3/+1) lies 4.87 eV above the valence-band top and 5.12 eV below the conduction-band bottom. It takes more than one electron at once (negative U), and there the charge +2 lies 0.76 eV higher. (+1/0) lies 4.97 eV above the valence-band top and 5.02 eV below the conduction-band bottom. (0/−1) lies 5.63 eV above the valence-band top and 4.36 eV below the conduction-band bottom.", "Counting from the valence-band top, the study from r²SCAN's energies, in HSE06's gap of 8.1 eV, has (+7/+5) at 0.86 eV; (+5/+4) at 2.23 eV; (+4/+3) at 3.15 eV; (+3/+1) at 3.51 eV; (+1/0) at 3.56 eV; (0/−1) at 4.60 eV. That puts (+7/+5) 7.25 eV, (+5/+4) 5.88 eV, (+4/+3) 4.96 eV, (+3/+1) 4.60 eV, (+1/0) 4.55 eV and (0/−1) 3.51 eV below HSE06's conduction-band bottom.", "At a charge of −1, it has 4 Al at 2.09 to 2.17 Å, where O had 4 Al at 1.86 to 1.97 Å. At a charge of 0, with one unpaired electron and 56% of the atoms' spin on one P, it has 4 Al at 2.11 to 2.24 Å, where O had 4 Al at 1.86 to 1.97 Å. At a charge of +1, it has 1 O at 1.79 Å and 1 Al at 2.12 Å, where O had 4 Al at 1.86 to 1.97 Å (of which 3 Al are now 2.19 to 2.35 Å away), and lies 0.4 Å off the site. At a charge of +3, it has 2 O at 1.63 Å, where O had 4 Al at 1.86 to 1.97 Å (of which 4 Al are now 2.21 to 3.05 Å away), and lies 1.3 Å off the site, and one Al atom has moved 1.5 Å away from the defect's site. At a charge of +4, with one unpaired electron and 53% of the atoms' spin on one P, it has 2 O at 1.58 Å, where O had 4 Al at 1.86 to 1.97 Å (of which 4 Al are now 2.67 to 3.06 Å away), and lies 1.3 Å off the site, and 2 Al atoms have moved 1.5 to 1.6 Å away from the defect's site.", "The defect's own relaxation in DD-RSH-CAM gained 1.63 eV at +7, 0.13 eV at +6, 0.06 eV at +5, 0.05 eV at +4, 0.05 eV at +3, 0.37 eV at +2, 0.07 eV at +1, 0.03 eV at 0 and 0.04 eV at −1.", "At a charge of −1 the defect can capture a hole from the valence-band top, which frees 5.63 eV. The atoms then move, by 1.2 amu^½ Å in mass-weighted distance, and give 1.23 eV to phonons, so the emission peaks at 4.40 eV. Of that relaxation, 0.50 eV is the correction for the cell's size, mostly for the ions' polarisation beyond it. The motion and its forces are only those within the cell. By the forces that set off that motion, the phonons' mean energy is 88 meV, and so the Huang–Rhys factor is 14. That makes the band 0.77 eV wide at half its height in the cold, and 0.80 eV at 300 K. The two states' parabolas cross 3.9 eV up, which is the classical barrier to capture without light. Any error in DD-RSH-CAM's gap passes into these energies. Stiff modes rule the phonons' mean energy, so the Huang–Rhys factor is a lower bound. This hybrid's light, as it's calculated here, wasn't checked against measurement.", "At a charge of +7 the correction for the cell's size is 7.2 eV. It takes the charge as a point, and hasn't been tested here at so high a charge, so what rests on that state is less sure than usual.", "In the study in r²SCAN, the last hole at a charge of +7 is bound hardly more deeply, if at all, than one that traps itself in the perfect crystal, which gains 0.80 eV with its self-interaction avoided. So it may belong or pass to the host, and that charge may not be stable. In our tests on oxides of Zn, Cd or main-group metals, DD-RSH-CAM's gap was usually wider than the measured one, in nine of them by 0.7 eV on average. So this gap may be too wide, and levels may lie nearer one edge or both than is given."]}, "run_times": ["HSE06 single point, with a search for lower states, in our DFT code (80 atoms): 145 s on 8 vCPUs (AMD EPYC).", "HSE06 relaxation, with a search for lower states, in our DFT code, 6 runs (80 atoms): 60 to 420 s each on 8 vCPUs (AMD EPYC).", "HSE06 band edges of the host in our DFT code (10 atoms): 10 s on 16 vCPUs (AMD EPYC).", "HSE06 relaxation of the host's own cell in our DFT code (10 atoms): 27 s on 8 vCPUs (Intel Xeon).", "HSE06 band edges of the host in our DFT code (10 atoms): 23 s on 8 vCPUs (AMD EPYC).", "HSE06 relaxation, with a search for lower states, in our DFT code, 8 runs (80 atoms): 13 to 25 s each on one H200.", "DD-RSH-CAM single point, with a search for lower states, in our DFT code (80 atoms): 190 s on 8 vCPUs (AMD EPYC).", "DD-RSH-CAM relaxation, with a search for lower states, in our DFT code, 6 runs (80 atoms): 142 to 682 s each on 8 vCPUs (AMD EPYC).", "DD-RSH-CAM band edges of the host in our DFT code (10 atoms): 16 s on 16 vCPUs (AMD EPYC).", "DD-RSH-CAM relaxation of the host's own cell in our DFT code (10 atoms): 128 s on 8 vCPUs (Intel Xeon).", "DD-RSH-CAM band edges of the host in our DFT code (10 atoms): 110 s on 8 vCPUs (Intel Xeon).", "DD-RSH-CAM relaxation, with a search for lower states, in our DFT code, 8 runs (80 atoms): 17 to 30 s each on one H200.", "HSE06 single point, with a search for lower states, in our DFT code (80 atoms): 16 s on one H200.", "DD-RSH-CAM single point, with a search for lower states, in our DFT code (80 atoms): 29 s on one H200.", "HSE06 single point of a reference in our DFT code, 2 runs (2 to 4 atoms): 10 to 20 s each on 8 vCPUs (AMD EPYC).", "r²SCAN single point, with a search for lower states, in our DFT code, 8 runs (80 atoms): 26 to 54 s each on 8 vCPUs (AMD EPYC, Intel Xeon).", "r²SCAN single point of a reference in our DFT code, 2 runs (2 to 4 atoms): 3 to 9 s each on 8 vCPUs (AMD EPYC).", "G₀W₀ of the host in our DFT code (10 atoms): 29 s on 16 vCPUs (Intel Xeon).", "G₀W₀ of a doped supercell in our DFT code, 4 runs (80 atoms): 25 to 31 s each on 16 vCPUs (AMD EPYC)."]}